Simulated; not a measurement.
{"formula": "Au2CuIn", "space_group": "I-4m2", "property": "Bader charges", "method": {"name": "r²SCAN, with Bader's analysis of the density", "program": "our DFT code", "known_error": "In our tests on over 100 crystals, our DFT code's and VASP's mean charges of an element differed by 0.01 e in the median, and by about 0.3 e at most, in perchlorates, where our DFT code's match a calculation with all the electrons."}, "notes": ["A Bader charge is not an oxidation state: in a salt it's usually smaller, and in an alloy it also counts how the atoms share the space.", "Our own script averages the atoms' charges, and gives any maximum of the density on a bond between two like atoms of a non-metal or metalloid to those atoms.", "Electrons between the atoms, as in an electride, count as an atom's unless the density has a maximum there.", "The values leave out spin–orbit coupling."], "structure": {"cell": {"a": 4.018, "c": 8.387}, "sites": [["Au", "2a", 0, 0, 0], ["Au", "2c", 0, 0.5, 0.25], ["Cu", "2b", 0, 0, 0.5], ["In", "2d", 0, 0.5, 0.75]], "relaxed_in": "r²SCAN", "starting_structure": "a calculated one from the Alexandria database"}, "values": {"mean_charges_e": {"Au": -0.52, "Cu": 0.23, "In": 0.82}, "mean_basin_volumes_Å3": {"Au": 19.8, "Cu": 12.7, "In": 15.4}}, "ground_state": {"method": "r²SCAN", "program": "our DFT code", "energy_above_hull_meV_per_atom": 60, "magnetic_order": "none"}, "run_times": {"this_property": ["Our DFT code, r²SCAN single point with Bader charges (4 atoms, 3,200 k-points): 36 s on 4 vCPUs (Intel Xeon)."]}}